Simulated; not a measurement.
{"formula": "UOBr2", "space_group": "Cm", "property": "Bader charges", "method": {"name": "r²SCAN+rVV10, with Bader's analysis of the density", "program": "our DFT code", "known_error": "In our tests on over 100 crystals, our DFT code's and VASP's mean charges of an element differed by 0.01 e in the median, and by about 0.3 e at most, in perchlorates, where our DFT code's match a calculation with all the electrons."}, "notes": ["A Bader charge is not an oxidation state: in a salt it's usually smaller, and in an alloy it also counts how the atoms share the space.", "Our own script averages the atoms' charges, and gives any maximum of the density on a bond between two like atoms of a non-metal or metalloid to those atoms.", "The values leave out spin–orbit coupling.", "The remaining notes are on the crystal's structure and ground state.", "A partly filled 5f shell has several states in r²SCAN, and a calculation can end in one that is up to 0.1 eV per atom above the lowest, with another gap and another ranking of the magnetic orders.", "The ground state's moments on uranium are the spins alone, without the orbital moments that spin–orbit coupling brings. The real moments on uranium, and their order, may be quite different, or they may vanish.", "r²SCAN puts the filled 5f levels of uranium too high and the empty ones too low, so the real gap may be much wider than r²SCAN's, as it was by 1.5 to 2 eV in our tests of three dioxides.", "The ground state's two gaps alone don't show whether spin–orbit coupling has inverted the bands.", "With spin–orbit coupling a gap in r²SCAN+rVV10 is usually too narrow, unless the bands are inverted, so it needn't be nearer the real one than the gap without.", "r²SCAN+rVV10 can choose the wrong magnetic order, or give one to a crystal that really has none."], "caution": "The crystal's structure or ground state is in some doubt; see the notes after the results.", "values": {"mean_charges_e": {"U": 2.42, "O": -1.24, "Br": -0.59}, "mean_basin_volumes_Å3": {"U": 17.7, "O": 11.3, "Br": 32.9}}, "structure": {"cell": {"a": 6.653, "b": 3.926, "c": 7.605, "beta": 107.16}, "sites": [["U", "2a", 0, 0, 0], ["O", "2a", 0.3345, 0, 0], ["Br", "2a", 0.5713, 0, 0.7138], ["Br", "2a", 0.7644, 0, 0.286]], "relaxed_in": "r²SCAN+rVV10", "starting_structure": "a calculated one from the Alexandria database"}, "ground_state": {"method": "r²SCAN+rVV10", "program": "our DFT code", "energy_above_hull_meV_per_atom": 3, "magnetic_order": "ferromagnetic", "kind_of_order_is_decided_in_this_method": false}, "notes_on_the_results": {"notes": ["The remaining notes are on the crystal's structure and ground state.", "The magnetic order is undecided, since an order that lay near or below parallel spins in rougher runs has no final run on this structure.", "A distortion to a lower symmetry shifts atoms by up to 0.04 Å, which is averaged out in the structure that is given."]}, "run_times": {"this_property": ["Our DFT code, r²SCAN+rVV10 single point with Bader charges (16 atoms, 128 k-points, spin-polarised): 7.5 min on 16 vCPUs (AMD EPYC)."]}}